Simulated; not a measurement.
{"formula": "Li2In2SiS6", "space_group": "Cc", "property": "the band gap as a Kohn–Sham gap plus an explicit derivative discontinuity", "method": {"name": "the GLLB-SC potential, starting from the crystal as relaxed in r²SCAN", "program": "GPAW 26.7.0", "run_in": "GLLB-SC", "in_general": "Kuisma and colleagues' potential (2010) models exact exchange, and jumps when an electron is added. It runs self-consistently on the ground state's structure, in any antiferromagnetic order, without spin–orbit coupling. Against measured gaps (Tran and Blaha's list, 2017), at measured cells, ours err by 0.35 eV without bias for 29 common s–p semiconductors. They average 0.8 eV too high for 19 wide-gap insulators, and 0.9 too low for four copper(I) compounds. GPAW gives the levels and the discontinuity, and our own scripts find the band edges. Any check in JDFTx uses pseudopotentials from an atomic solver of our own, since it can't read GPAW's files."}, "values": {"band_gap_in_GLLB-SC_in_eV": 4.05, "excess_of_the_least_direct_gap_over_the_band_gap_in_GLLB-SC_in_eV": 0}, "structure": {"cell": {"a": 12.17, "b": 7.077, "c": 12.15, "beta": 110.04}, "sites": [["Li", "4a", 0, 0.101, 0], ["Li", "4a", 0.2082, 0.2937, 0.6599], ["In", "4a", 0.0218, 0.4022, 0.3093], ["In", "4a", 0.344, 0.0694, 0.0046], ["Si", "4a", 0.2741, 0.2322, 0.2483], ["S", "4a", 0.0159, 0.2545, 0.4916], ["S", "4a", 0.2007, 0.2563, 0.0638], ["S", "4a", 0.2065, 0.0142, 0.7998], ["S", "4a", 0.2259, 0.4768, 0.3226], ["S", "4a", 0.3953, 0.2293, 0.6189], ["S", "4a", 0.4587, 0.2428, 0.3046]], "relaxed_in": "r²SCAN", "starting_structure": "a measured one from the Crystallography Open Database"}, "notes_on_the_results": {"notes": ["Band gap in GLLB-SC, by GPAW, on the structure that r²SCAN gave: 4.05 eV, direct, at Γ.", "The Kohn–Sham levels lie 2.81 eV apart, and the derivative discontinuity raises the empty ones by 1.24 eV.", "Band gap in r²SCAN itself, by our DFT code in the ground state: 2.65 eV, direct, at Γ."]}, "run_times": {"this_calculation": ["GPAW, GLLB-SC ground state and band-edge search (22 atoms, 24 k-points): 12 min on 16 vCPUs (AMD EPYC)."]}}